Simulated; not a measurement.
{"formula": "Zr2Fe3Ni4", "space_group": "C2/m", "property": "relaxed structure and formation energy", "method": {"name": "r²SCAN", "program": "dft", "known_error": "On magnetic metals in our tests, it missed measured formation enthalpies by 0.08 eV per atom and volumes by 2% on average. Its competing phases and elements may have used any of our builds. Put on one zero, their energies agreed within 0.13 meV per atom in nine of ten, but about one magnetic run in fifty ended in another state."}, "notes": ["A learned potential took the relaxation's first steps, and DFT finished it. No distortion of lower symmetry was looked for, except any that an order of spins or orbitals brings, so the crystal may be unstable against one.", "The hull is built from a list of measured and predicted phases of these elements, in the same method. Most of those were relaxed by a learned potential and then loosely by DFT, which in a few left the potential's cell as it was.", "In our tests the cohesive energies of 22 transition metals missed by 0.4 eV per atom on average, and a compound carries its elements' errors in proportion.", "The states at the Fermi level are averaged over about 0.1 eV.", "A label such as Fe1 counts that element's sites, in the structure's order.", "The formation energy is relative to ω-Zr (lower in r²SCAN than its usual form), ferromagnetic bcc Fe and ferromagnetic fcc Ni.", "Our list of phases has no other structure of this formula, so none was compared.", "r²SCAN puts the magnetic metals Cr, Fe and Co too low in energy beside many of their compounds, so one that has been made can seem unstable, most of all where that element is among its competing phases. In our tests, the formation energies of CoSb, Co₂P, Zr₂Co, HfCo₂, FeGe, FeSi and Cr₃Si lay about 0.1 to 0.2 eV per atom above measured ones, but those of Pt's alloys with Cr or Fe (CrPt₃, FePt, FePt₃ and Fe₃Pt) lay about as far below.", "r²SCAN can give a metal moments that are too large, or that the real one lacks, and can choose the wrong order."], "caution": "Some of these results are doubtful; see the notes after them.", "values": {"formation_energy_eV_per_atom": -0.254, "energy_above_hull_meV_per_atom": 57, "cohesive_energy_eV_per_atom": 5.14, "band_gap_eV": 0.0, "states_at_fermi_level_per_eV_per_atom": 0.71, "unenhanced_sommerfeld_coefficient_mJ_per_K2_per_mol_of_atoms": 1.68, "density_g_per_cm3": 8.12, "volume_Å3_per_atom": 13.29, "magnetic_order": "ferromagnetic", "kind_of_order_is_decided_in_this_method": false, "net_moment_μB_per_formula_unit": 7.74, "dimensions_of_bonding": 3, "is_polar": false, "nearest_neighbours_Å": {"Fe–Fe": 2.36, "Ni–Ni": 2.43, "Zr–Ni": 2.7}, "neighbours": {"Zr": "8 Ni at 2.70 to 2.81 Å, 6 Fe at 2.90 to 2.95 Å and 2 Zr at 3.36 and 3.43 Å", "Fe1": "4 Fe at 2.39 Å, 4 Ni at 2.49 Å and 4 Zr (2 at 2.90 and 2 at 2.93 Å) [icosahedron]", "Fe2": "4 Fe (2 at 2.36 and 2 at 2.39 Å), 4 Ni (2 at 2.48 and 2 at 2.50 Å) and 4 Zr (2 at 2.94 and 2 at 2.95 Å) [icosahedron]", "Ni": "5 Ni (1 at 2.43, 3 at 2.75 and 1 at 2.78 Å), 3 Fe (1 at 2.48, 1 at 2.49 and 1 at 2.50 Å) and 4 Zr at 2.70 to 2.81 Å"}, "lowest_mixture_of_other_formulas": [{"formula": "ZrNi3", "space_group": "P6_3/mmc", "share_of_atoms": 0.593, "formation_energy_eV_per_atom": -0.441, "structure_is_from": "the Materials Project"}, {"formula": "ZrFe5", "space_group": "F-43m", "share_of_atoms": 0.37, "formation_energy_eV_per_atom": -0.113, "structure_is_by_analogy": true}, {"formula": "ZrFe2", "space_group": "Fd-3m", "share_of_atoms": 0.037, "formation_energy_eV_per_atom": -0.199, "structure_is_from": "the Materials Project"}], "energy_above_that_mixture_meV_per_atom": 57}, "structure": {"cell": {"a": 4.716, "b": 8.327, "c": 6.417, "beta": 108.35}, "sites": [["Zr", "4i", 0.3751, 0, 0.7181], ["Fe", "2a", 0, 0, 0], ["Fe", "4e", 0.25, 0.25, 0], ["Ni", "8j", 0.1425, 0.1649, 0.3404]], "relaxed_in": "r²SCAN", "before_relaxation": {"source": "a calculated one, made by putting other elements into a structure from the Materials Project or the Crystallography Open Database and relaxing it with the learned potential PET-OMat", "space_group": "C2/m", "cell": {"a": 4.682, "b": 8.186, "c": 6.36, "beta": 105.66}, "sites": [["Zr", "4i", 0.3949, 0, 0.7303], ["Fe", "2a", 0, 0, 0], ["Fe", "4e", 0.25, 0.25, 0], ["Ni", "8j", 0.1235, 0.1681, 0.3419]]}}, "notes_on_the_results": {"notes": ["The magnetic order is undecided, since the lowest states are too close to rank with confidence."]}, "run_times": {"relaxation_and_ground_state": ["The learned potential PET-OMat, first guess at the structure, which DFT may not use (9 atoms): 7 s on 4 vCPUs (Intel Xeon).", "r²SCAN single point, 3 runs: from 13 s (9 atoms, 81 k-points, spin-polarised) to 20 s (18 atoms, 48 k-points, spin-polarised) on 4 vCPUs (AMD EPYC), summing to 48 s.", "r²SCAN single point, 16 runs (spin-polarised): from 10 s (9 atoms, 384 k-points, light settings) to 53 s (18 atoms, 384 k-points) on 16 vCPUs (AMD EPYC), summing to 5.4 min.", "r²SCAN relaxation, 5 runs (spin-polarised): from 30 s (18 atoms, 192 k-points, 6 steps) to 55 s (9 atoms, 320 k-points, 6 steps) on 16 vCPUs (AMD EPYC), summing to 3.5 min.", "r²SCAN single point with band energies, 2 runs (9 atoms, 768 k-points, spin-polarised): 28 s (bands at 255 k-points) and 31 s (bands at 254 k-points) on 16 vCPUs (AMD EPYC).", "Together these used 2.7 vCPU-hours."]}}